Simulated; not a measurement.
{"formula": "Tl2CdZnBr6", "space_group": "P1", "property": "electric field gradients and quadrupole couplings", "method": {"name": "r²SCAN+rVV10", "program": "dft", "known_error": "In our tests on 74 crystals, 83 quadrupole couplings of various elements lay typically 10% from the measured ones, and within 25% four times in five, though small ones can be far off."}, "notes": ["The gradients are for atoms at rest. Vzz is the tensor's principal value of largest size. A coupling is the size of eQVzz/h, for the isotope's tabulated quadrupole moment Q (Stone, IAEA, INDC(NDS)-0833, 2021). A site's number counts its element's sites in the structure's order.", "Spin–orbit coupling is left out, which can move the gradients at and beside Tl. In our tests it moved some heavy elements' by next to nothing, and Bi's in Bi₂Se₃ by over half.", "We haven't compared a gradient at Tl1 and Tl2 with measurement, so the known error doesn't cover it.", "The remaining notes are on the crystal's structure and ground state.", "Without spin–orbit coupling, the gap in r²SCAN+rVV10 of a halide of Tl or Pb is typically about 10% too narrow."], "caution": "Some of these results are doubtful; see the notes after them.", "structure": {"cell": {"a": 6.703, "b": 7.342, "c": 7.575, "alpha": 66.38, "beta": 83.62, "gamma": 68.38}, "sites": [["Tl", "1a", 0, 0, 0], ["Tl", "1a", 0.6442, -0.1163, 0.6369], ["Cd", "1a", 0.7435, 0.497, 0.2941], ["Zn", "1a", 0.2176, 0.5962, 0.6491], ["Br", "1a", 0.145, 0.9679, 0.5505], ["Br", "1a", 0.056, 0.4544, 0.9406], ["Br", "1a", 0.0946, 0.5451, 0.3843], ["Br", "1a", 0.5207, 0.883, 0.0681], ["Br", "1a", 0.604, 0.4092, 0.6638], ["Br", "1a", 0.628, 0.2435, 0.2145]], "relaxed_in": "r²SCAN+rVV10", "starting_structure": "a calculated one from the Alexandria database"}, "values": {"sites": {"Tl1": {"Vzz_1e21_V_per_m2": -6.66, "asymmetry": 0.54}, "Tl2": {"Vzz_1e21_V_per_m2": 9.59, "asymmetry": 0.92}, "Cd": {"Vzz_1e21_V_per_m2": 10.0, "asymmetry": 0.86}, "Zn": {"Vzz_1e21_V_per_m2": 2.64, "asymmetry": 0.83, "isotope": "67Zn", "quadrupole_coupling_size_MHz": 7.78, "highest_NQR_line_MHz": 2.12}, "Br1": {"Vzz_1e21_V_per_m2": 20.9, "asymmetry": 0.33, "Vzz_axis": "towards a neighbouring Zn", "isotope": "79Br", "quadrupole_coupling_size_MHz": 156, "highest_NQR_line_MHz": 79.5}, "Br2": {"Vzz_1e21_V_per_m2": 26.0, "asymmetry": 0.33, "Vzz_axis": "towards a neighbouring Zn", "isotope": "79Br", "quadrupole_coupling_size_MHz": 194, "highest_NQR_line_MHz": 98.9}, "Br3": {"Vzz_1e21_V_per_m2": 26.6, "asymmetry": 0.29, "Vzz_axis": "at 20° to its shortest bond (to Zn)", "isotope": "79Br", "quadrupole_coupling_size_MHz": 199, "highest_NQR_line_MHz": 101}, "Br4": {"Vzz_1e21_V_per_m2": 19.8, "asymmetry": 0.33, "Vzz_axis": "towards a neighbouring Cd", "isotope": "79Br", "quadrupole_coupling_size_MHz": 148, "highest_NQR_line_MHz": 75.3}, "Br5": {"Vzz_1e21_V_per_m2": 17.1, "asymmetry": 0.9, "Vzz_axis": "at 16° to its shortest bond (to Zn)", "isotope": "79Br", "quadrupole_coupling_size_MHz": 128, "highest_NQR_line_MHz": 71.9}, "Br6": {"Vzz_1e21_V_per_m2": 23.6, "asymmetry": 0.21, "Vzz_axis": "towards a neighbouring Cd", "isotope": "79Br", "quadrupole_coupling_size_MHz": 176, "highest_NQR_line_MHz": 88.8}}}, "ground_state": {"method": "r²SCAN+rVV10", "program": "dft", "energy_above_hull_meV_per_atom": 58, "magnetic_order": "none"}, "notes_on_the_results": {"notes": ["By Löwdin's projections, Br2's p orbital along the axis of Vzz holds 1.76 electrons, and the two across it 1.89 each on average; Br3's p orbital along the axis of Vzz holds 1.77 electrons, and the two across it 1.90 each on average; Br6's p orbital along the axis of Vzz holds 1.73 electrons, and the two across it 1.87 each on average. These counts move charge from anions to cations, so they compare only between sites with like neighbours, and to about 0.03 electron. In our tests an imbalance of under 0.2 electron followed the gradient poorly.", "Where the asymmetry is near 1, Vzz's sign and axis say little.", "The remaining notes are on the crystal's structure and ground state.", "The crystal's relaxation moved far from the starting structure."]}, "run_times": {"this_property": ["r²SCAN+rVV10 single point with electric field gradients (10 atoms, 140 k-points): 11 s on 16 vCPUs (AMD EPYC).", "r²SCAN+rVV10 single point (10 atoms, 140 k-points): 41 s on 16 vCPUs (Intel Xeon).", "Together these used 14 vCPU-minutes."]}}